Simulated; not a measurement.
{"material": "amorphous SiO₂/largely crystalline HfO₂ with an oxide layer of 75% Sr and 25% V", "family": "dipole layers between amorphous silica and largely crystalline hafnia", "design": {"dopant": "V", "codopant": "Sr", "share": 75}, "added_cations_1e14_per_cm2": {"Sr": 5.44, "V": 1.81}, "method": "Learned potentials made this structure. NEP89 quenched the two films, and PET-MAD relaxed them, and then, with every mass set to 25 u, melted the middle of the stack at 5000 K, held it at 3200 K for 4.5 ps, cooled it to 1400 K in 9 ps and then to 100 K, and relaxed it. r²SCAN at 500 eV (PAW, Γ point, dipole correction) then relaxed it for up to 12 steps, towards 0.12 eV/Å. Atoms tagged 0 stayed where the potentials put them, and those tagged 2 moved as one body. The undoped stacks' and crystalline oxides' values were calculated beforehand in the DFT code, with the same PAW files. A threshold shift is the vacuum step of a blank, which is the same stack with a layer of HfO₂, less this stack's.", "check_against_measurements": "This method missed its check: for six elements, differences between mean shifts were 0.32 V off, where 0.25 was allowed and predicting no change gives 0.44. That supports a large change's direction, and not its size. The other quantities are unchecked. Measured with Sr alone, in other stacks: the most negative of five caps of unknown dose (Kirsch et al., Applied Physics Letters, 2008), whose shifts were 0.25 to 0.6 V in size (Sivasubramani et al., VLSI Symposium 2007). No measured shift was compared for V.", "limits": "There is no silicon channel, gate metal or fixed charge, and the layer was put at the interface by hand. The potentials have no explicit long-range electrostatics. PET-MAD's energies favour large dipoles more than r²SCAN's do, so it probably exaggerates differences between layers. The slab's free faces can set its gap. The melt's height is fixed by an assumed volume for each oxide, which the added thickness mostly repeats.", "note": "This is one small glass. Its step scatters from glass to glass by 0.6 to 1.2 V, depending on the layer, so only the mean of many is a prediction. A state's shares are as the DFT code divides it among the atoms, and another division would give other shares.", "zero_of_the_shifts": "The blank only adds HfO₂ to HfO₂, which should shift nothing, yet its vacuum step lies 0.26 ± 0.05 V from that of the stack with no layer, for an unknown cause. So the zero of these shifts is unsure by about that much, and those from the blank were mostly more negative than the measured ones.", "threshold_shift_of_all_cells_V": {"mean": -0.966, "standard_error": 0.083, "cells": 128, "mean_from_the_stack_with_no_layer": -0.702}, "r2SCAN": {"vacuum_step_hafnia_less_silica_eV": -1.112, "slab_gap_eV": 1.798, "highest_filled_state_shares": {"O": 0.96, "Si": 0.02, "Hf": 0.0, "V": 0.0, "Sr": 0.02}, "lowest_empty_state_shares": {"O": 0.24, "Si": 0.0, "Hf": 0.03, "V": 0.72, "Sr": 0.0}, "threshold_shift_V": -0.562, "largest_force_left_eV_per_angstrom": 2.3, "dopants": {"Sr": {"effective_coordination_number": 5.16, "oxygen_bond_angstrom": 2.523, "share_of_its_oxygens_on_Si": 0.56, "share_of_its_oxygens_on_Hf": 0.6}, "V": {"effective_coordination_number": 4.35, "oxygen_bond_angstrom": 1.755, "share_of_its_oxygens_on_Si": 0.11, "share_of_its_oxygens_on_Hf": 0.78}}, "Si_O_Si_bridges": 41, "oxygens_on_one_Si": 14, "O_O_bonds": 0}, "structure_from_the_learned_potentials": {"cell_angstrom": [10.5, 10.5, 30.0], "elements": "O O O Si O O O Si Si Si O O O O Si O O O O O O O O O O Si Si O O O Si Si O Si O O Si O O O Si Si Si O Si O O Si O O O O O O O O Si O Si O O Si Si O Si O Si Si O Si O O O Hf O O Hf O O Hf O O O Hf O O Hf Hf Hf O O Hf Hf O O O Hf Hf O O O O O O O Hf O Hf Hf Hf O O O O O O O Hf O O Hf O O Hf O Hf O O O Hf Hf O Hf O O O O O O O O Hf Hf O O O V O V Sr O Sr O Sr Sr Sr O O O Sr O O O", "tags": "1001110110101101100000101001101011100010000010100111001000101100001101112212211111121222211122112122221221111212122211112211211111112121122221211111111111111111111", "positions_angstrom": [[7.482, 1.37, 11.877], [8.244, 7.063, 5.411], [1.873, 1.411, 7.23], [5.829, 7.061, 13.212], [1.107, 8.567, 12.064], [2.372, 6.761, 10.505], [1.326, 9.439, 7.499], [7.618, 5.647, 11.363], [10.371, 3.006, 9.717], [7.905, 9.722, 8.706], [7.731, 3.58, 15.38], [9.821, 8.393, 6.689], [8.868, 6.41, 11.891], [2.022, 4.436, 12.505], [4.308, 3.884, 6.619], [2.335, 1.854, 12.071], [6.011, 2.36, 9.982], [9.495, 9.501, 9.036], [7.973, 9.884, 5.496], [5.726, 4.216, 5.896], [7.394, 2.097, 5.763], [3.8, 10.243, 7.724], [9.27, 2.457, 13.419], [7.485, 3.846, 7.813], [7.38, 5.675, 9.72], [7.238, 3.66, 6.2], [0.405, 1.994, 6.979], [1.397, 3.336, 10.061], [7.719, 4.019, 11.819], [1.698, 5.361, 7.966], [0.012, 7.704, 16.213], [2.68, 9.256, 8.347], [3.904, 3.748, 10.875], [4.708, 9.676, 12.694], [9.697, 2.198, 10.968], [7.784, 0.582, 7.826], [1.443, 4.853, 6.436], [3.001, 4.612, 5.925], [6.983, 6.554, 14.221], [8.394, 4.509, 5.421], [8.338, 4.94, 8.67], [3.43, 1.327, 7.62], [1.965, 6.646, 8.905], [0.536, 7.417, 8.962], [6.352, 0.944, 10.788], [4.382, 4.26, 8.223], [9.524, 4.344, 9.587], [0.031, 8.687, 8.092], [7.431, 8.528, 7.668], [2.331, 9.492, 9.922], [5.128, 0.374, 11.671], [1.06, 7.585, 15.03], [0.649, 3.451, 6.343], [0.347, 5.81, 5.632], [6.97, 10.145, 9.965], [4.195, 2.248, 6.532], [9.213, 5.822, 5.947], [9.158, 5.789, 7.574], [8.476, 2.626, 12.009], [9.852, 1.128, 6.099], [3.726, 8.658, 11.912], [2.345, 3.305, 11.42], [8.248, 0.815, 6.272], [3.086, 7.684, 8.287], [8.273, 8.459, 6.252], [10.147, 2.132, 8.375], [2.357, 8.334, 11.122], [4.622, 3.184, 9.531], [3.798, 1.894, 9.092], [9.236, 3.247, 14.86], [9.545, 7.77, 18.971], [6.136, 6.166, 11.875], [9.3, 1.03, 22.313], [5.376, 9.867, 23.014], [8.942, 7.46, 15.858], [4.102, 2.724, 24.212], [5.575, 6.187, 22.701], [3.71, 9.563, 20.11], [9.635, 7.852, 21.897], [3.353, 7.521, 20.33], [3.96, 0.574, 17.992], [2.215, 6.229, 21.322], [1.075, 2.583, 20.708], [2.995, 7.75, 23.958], [10.236, 5.676, 20.377], [1.208, 4.4, 22.518], [5.469, 2.654, 22.671], [7.929, 0.987, 23.849], [0.538, 6.396, 22.501], [1.523, 7.878, 19.229], [3.04, 5.08, 15.857], [0.059, 2.225, 17.753], [2.755, 4.403, 23.821], [3.556, 9.704, 24.406], [9.126, 3.844, 22.039], [7.335, 6.851, 21.736], [0.137, 2.598, 22.778], [2.69, 0.848, 19.744], [6.175, 8.135, 23.503], [7.024, 5.975, 24.199], [3.962, 4.307, 22.176], [6.49, 4.373, 22.294], [6.413, 0.999, 15.754], [8.889, 9.508, 23.812], [1.301, 8.345, 23.048], [5.156, 9.475, 18.625], [9.448, 3.699, 18.438], [7.606, 0.668, 20.154], [2.426, 4.066, 20.626], [8.15, 7.609, 23.373], [3.627, 2.577, 20.1], [9.298, 2.657, 24.331], [1.095, 10.11, 20.587], [1.624, 2.733, 24.383], [1.726, 6.158, 24.262], [1.279, 0.741, 22.843], [6.431, 9.422, 20.695], [7.923, 7.871, 20.124], [10.008, 2.231, 15.866], [6.719, 8.01, 18.472], [10.387, 9.837, 22.25], [4.029, 7.777, 22.3], [6.625, 0.383, 18.495], [8.599, 4.278, 20.109], [6.313, 0.044, 24.589], [8.01, 5.687, 15.543], [1.314, 0.689, 18.299], [0.034, 9.162, 16.926], [7.372, 2.661, 20.052], [5.685, 6.131, 18.547], [10.493, 9.647, 18.935], [9.226, 0.785, 18.52], [8.062, 4.301, 23.697], [5.975, 8.693, 13.058], [6.592, 0.926, 22.285], [4.143, 7.504, 18.386], [7.469, 5.747, 19.488], [6.823, 2.74, 24.179], [9.454, 6.033, 23.709], [3.979, 0.928, 22.336], [4.18, 6.015, 24.22], [4.608, 0.542, 15.883], [2.855, 1.123, 23.982], [4.956, 6.253, 20.507], [5.133, 9.224, 16.563], [6.607, 5.476, 16.901], [3.34, 3.849, 16.923], [9.774, 4.781, 14.751], [0.625, 6.422, 18.963], [0.612, 0.396, 12.266], [4.423, 6.627, 13.84], [6.57, 2.831, 17.399], [1.927, 5.261, 19.012], [3.366, 7.552, 15.754], [4.134, 4.281, 13.643], [7.744, 9.61, 16.508], [4.176, 2.683, 15.913], [1.889, 3.138, 17.493], [9.007, 9.726, 20.483], [0.463, 6.285, 12.946], [4.504, 4.403, 18.11], [4.062, 10.272, 14.07], [0.35, 6.406, 17.251]]}, "structure_after_r2SCAN": {"cell_angstrom": [10.5, 10.5, 30.0], "elements": "O O O Si O O O Si Si Si O O O O Si O O O O O O O O O O Si Si O O O Si Si O Si O O Si O O O Si Si Si O Si O O Si O O O O O O O O Si O Si O O Si Si O Si O Si Si O Si O O O Hf O O Hf O O Hf O O O Hf O O Hf Hf Hf O O Hf Hf O O O Hf Hf O O O O O O O Hf O Hf Hf Hf O O O O O O O Hf O O Hf O O Hf O Hf O O O Hf Hf O Hf O O O O O O O O Hf Hf O O O V O V Sr O Sr O Sr Sr Sr O O O Sr O O O", "tags": "1001110110101101100000101001101011100010000010100111001000101100001101112212211111121222211122112122221221111212122211112211211111112121122221211111111111111111111", "positions_angstrom": [[7.492, 1.264, 11.882], [8.244, 7.063, 5.411], [1.873, 1.411, 7.23], [5.863, 7.068, 13.274], [1.006, 8.617, 11.988], [2.345, 6.787, 10.51], [1.326, 9.439, 7.499], [7.703, 5.465, 11.514], [10.396, 2.968, 9.726], [7.905, 9.722, 8.706], [7.986, 3.493, 15.005], [9.821, 8.393, 6.689], [8.846, 6.18, 12.333], [2.103, 4.482, 12.497], [4.308, 3.884, 6.619], [2.462, 1.914, 12.118], [6.03, 2.349, 9.977], [9.495, 9.501, 9.036], [7.973, 9.884, 5.496], [5.726, 4.216, 5.896], [7.394, 2.097, 5.763], [3.8, 10.243, 7.724], [9.49, 2.231, 13.323], [7.485, 3.846, 7.813], [7.503, 5.661, 9.862], [7.238, 3.66, 6.2], [0.405, 1.994, 6.979], [1.41, 3.343, 10.091], [7.823, 3.837, 11.833], [1.698, 5.361, 7.966], [0.322, 7.764, 15.937], [2.68, 9.256, 8.347], [3.935, 3.784, 10.842], [4.71, 9.66, 12.63], [9.748, 2.069, 10.905], [7.784, 0.582, 7.826], [1.443, 4.853, 6.436], [3.001, 4.612, 5.925], [6.909, 6.901, 14.506], [8.394, 4.509, 5.421], [8.338, 4.94, 8.67], [3.43, 1.327, 7.62], [1.965, 6.646, 8.905], [0.536, 7.417, 8.962], [6.355, 0.918, 10.768], [4.382, 4.26, 8.223], [9.537, 4.306, 9.572], [0.031, 8.687, 8.092], [7.431, 8.528, 7.668], [2.349, 9.517, 9.905], [5.097, 0.362, 11.604], [1.51, 7.953, 14.905], [0.649, 3.451, 6.343], [0.347, 5.81, 5.632], [6.947, 10.118, 9.945], [4.195, 2.248, 6.532], [9.213, 5.822, 5.947], [9.158, 5.789, 7.574], [8.583, 2.434, 11.979], [9.852, 1.128, 6.099], [3.634, 8.68, 11.936], [2.389, 3.338, 11.423], [8.248, 0.815, 6.272], [3.086, 7.684, 8.287], [8.273, 8.459, 6.252], [10.147, 2.132, 8.375], [2.292, 8.378, 11.1], [4.64, 3.174, 9.52], [3.798, 1.894, 9.092], [9.553, 3.111, 14.71], [10.121, 7.667, 18.962], [6.239, 5.932, 12.124], [9.483, 0.996, 22.12], [5.56, 9.833, 22.82], [9.465, 7.193, 15.248], [4.286, 2.69, 24.018], [5.759, 6.153, 22.508], [4.178, 9.351, 19.929], [9.83, 7.786, 21.682], [3.727, 7.317, 20.065], [4.456, 0.505, 17.931], [2.465, 6.258, 21.218], [0.501, 3.032, 20.23], [3.179, 7.716, 23.764], [10.88, 5.54, 20.071], [1.391, 4.366, 22.325], [5.653, 2.62, 22.478], [8.113, 0.953, 23.656], [0.722, 6.362, 22.308], [2.043, 8.065, 18.778], [3.53, 5.019, 15.865], [0.457, 2.258, 17.601], [2.939, 4.369, 23.627], [3.74, 9.671, 24.213], [9.329, 3.88, 21.905], [7.514, 6.895, 21.549], [0.321, 2.564, 22.585], [3.083, 0.579, 19.47], [6.358, 8.102, 23.309], [7.208, 5.941, 24.005], [4.145, 4.273, 21.982], [6.674, 4.339, 22.101], [6.727, 0.83, 15.488], [9.073, 9.474, 23.618], [1.485, 8.311, 22.855], [5.674, 9.321, 18.496], [9.658, 3.697, 17.882], [8.007, 0.647, 19.932], [2.249, 4.198, 20.363], [8.334, 7.575, 23.179], [3.241, 2.464, 20.066], [9.482, 2.623, 24.137], [1.414, 10.114, 20.377], [1.808, 2.699, 24.19], [1.91, 6.124, 24.069], [1.463, 0.707, 22.649], [6.856, 9.35, 20.407], [8.321, 7.78, 19.991], [10.36, 2.116, 15.709], [7.249, 7.859, 18.246], [10.57, 9.803, 22.056], [4.213, 7.743, 22.106], [7.113, 0.266, 18.249], [9.281, 4.068, 19.837], [6.497, 0.01, 24.395], [8.265, 5.572, 15.131], [1.719, 0.546, 17.98], [-0.164, 9.12, 16.723], [7.824, 2.624, 19.805], [6.268, 5.936, 18.456], [10.8, 9.702, 18.7], [9.682, 0.929, 18.528], [8.245, 4.267, 23.503], [5.995, 8.66, 12.873], [6.776, 0.892, 22.091], [4.739, 7.327, 18.212], [8.062, 5.631, 19.457], [7.007, 2.706, 23.986], [9.638, 5.999, 23.515], [4.163, 0.894, 22.142], [4.364, 5.981, 24.027], [4.923, 0.482, 15.794], [3.038, 1.089, 23.788], [5.357, 6.156, 20.353], [5.421, 9.129, 16.426], [7.291, 5.367, 16.798], [3.798, 3.768, 16.912], [10.134, 4.606, 14.626], [1.08, 6.624, 18.675], [0.954, 0.4, 12.868], [4.411, 6.654, 13.77], [7.23, 2.666, 17.196], [2.622, 5.607, 18.842], [3.663, 7.457, 15.882], [4.263, 4.288, 13.532], [7.77, 9.053, 15.819], [4.432, 2.555, 15.829], [2.275, 3.24, 17.566], [9.38, 9.663, 20.26], [0.651, 6.338, 12.992], [5.116, 4.188, 17.995], [4.159, 10.27, 14.036], [0.809, 6.508, 16.97]]}, "run_times": ["melt and quench of 2 cells with the learned potential PET-MAD, 64 runs (163 atoms): 2,560 to 5,248 s each on 4 vCPUs (AMD EPYC, Intel Xeon).", "r²SCAN relaxation, 128 runs (163 atoms): 107 to 1,574 s each on 16 vCPUs (AMD EPYC, Intel Xeon).", "HSE06 single point, 4 runs (163 atoms): 439 to 1,027 s each on 16 vCPUs (AMD EPYC, Intel Xeon)."]}